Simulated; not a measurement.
{"formula": "RbTeS3", "space_group": "P-1", "property": "band gap under pressure", "method": {"name": "r²SCAN+rVV10, from cells of slightly less and more volume with the shape and atoms relaxed, at 0 K", "program": "dft", "known_error": "In our tests of r²SCAN on nine mostly stiff crystals without moments, the gap's dE/d ln V was on average 1.0 eV from the measured one and its dE/dP 7 meV per GPa, though a soft crystal's error per GPa can be many times that."}, "notes": ["The slopes leave out spin–orbit coupling, which can change them.", "The remaining notes are on the crystal's structure and ground state.", "The gap in r²SCAN+rVV10 is typically 20 to 30% too narrow, by our tests."], "caution": "Some of these results are doubtful; see the notes after them.", "structure": {"cell": {"a": 6.636, "b": 6.312, "c": 8.403, "alpha": 69.32, "beta": 69.66, "gamma": 65.97}, "sites": [["Rb", "2i", 0.0111, 0.3089, 0.3464], ["Te", "2i", 0.2988, -0.0115, 0.8771], ["S", "2i", 0.0654, 0.8472, 0.2037], ["S", "2i", 0.3228, 0.3174, 0.9247], ["S", "2i", 0.4944, 0.139, 0.5434]], "relaxed_in": "r²SCAN+rVV10", "starting_structure": "a calculated one from the Alexandria database"}, "values": {"gap_slope_with_pressure_meV_per_GPa": null, "gap_slope_with_log_volume_eV": null, "least_direct_gap_slope_with_log_volume_eV": 2.42, "hydrostatic_bulk_modulus_GPa": 12.1}, "ground_state": {"method": "r²SCAN+rVV10", "program": "dft", "energy_above_hull_meV_per_atom": 6, "band_gap_eV": 1.59, "band_gap_with_spin_orbit_eV": 1.57, "magnetic_order": "none"}, "notes_on_the_results": {"notes": ["With 2% less and more volume (steps of 0.02 in ln V), and the shape and atoms relaxed, the pressure changes by +0.27 and −0.22 GPa, which is a bulk modulus of 12.1 GPa. Each 1% of volume changes a by 0.20%, b by 0.63% and c by 0.06%, and the angles too.", "The r²SCAN+rVV10 gap changes by −47 meV when squeezed and by +29 meV when stretched. Those make no single slope, as the top of the valence bands moves to another k-point when stretched. The squeezed side alone gives a dE/d ln V of 2.33 eV and the stretched side 1.47, and neither counts as a result.", "The least direct gap changes by −50 meV when squeezed and by +46 meV when stretched, so its dE/d ln V is 2.42 eV and its dE/dP is −200.2 meV per GPa.", "The remaining notes are on the crystal's structure and ground state.", "The crystal lies 6 meV per atom above another structure of this formula, one built by analogy in space group P2_1/c."]}, "run_times": {"this_property": ["r²SCAN+rVV10 relaxation in a fixed cell, 9 runs (10 atoms, 144 k-points): from 26 s (6 steps) to 49 s (7 steps) on 16 vCPUs (Intel Xeon), summing to 5.5 min.", "r²SCAN+rVV10 single point with band energies, 3 runs (10 atoms): from 6 s (48 k-points, bands at 72 k-points) to 17 s (48 k-points, bands at 78 k-points) on 16 vCPUs (Intel Xeon), summing to 33 s.", "Together these used 97 vCPU-minutes."]}}